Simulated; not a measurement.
{"formula": "Ni3Au3Te8", "space_group": "R-3m", "property": "magnetic ground state among collinear orders", "method": {"name": "r²SCAN+rVV10", "program": "dft", "known_error": "On metals of V to Ni other than oxides and halides in our tests, it told rightly whether a magnet has a net moment or is an antiferromagnet in 82 of 96, made strong magnets' net moments 14% too large on average, and gave moments to 13 of 22 that have no magnetic order. Its competing phases and elements may have used any of our builds. Put on one zero, their energies agreed within 0.13 meV per atom in nine of ten, but about one magnetic run in fifty ended in another state."}, "notes": ["The moments are spins alone, and a site's is that within a sphere whose radius is about 0.4 of its atom's shortest bond.", "The values with spin–orbit coupling rest on a further run, with no atom moved and the spins started along c. All the others leave it out.", "Plain r²SCAN's moments in the antiferromagnetic metals that we tested were about right where the measured ones are large, but 1 to 2 μB too high where those are about 2 μB or less. Plain r²SCAN also gives moments, small or large, to many metals that have no magnetic order."], "caution": "Some of these results are doubtful; see the notes after them.", "structure": {"cell": {"a": 7.761, "c": 19.86}, "sites": [["Ni", "9d", 0.5, 0, 0.5], ["Au", "3a", 0, 0, 0], ["Au", "6c", 0, 0, 0.3681], ["Te", "6c", 0, 0, 0.2343], ["Te", "18h", 0.1528, 0.8472, 0.0945]], "relaxed_in": "r²SCAN+rVV10", "starting_structure": "a calculated one from the Alexandria database"}, "values": {"magnetic_order": "antiferromagnetic", "kind_of_order_is_decided_in_this_method": false, "net_moment_μB_per_formula_unit": 0.0, "site_moments_μB": {"Ni": [0.25, -0.25]}, "with_spin_orbit": {"sizes_of_spin_moments_μB": {"Ni": 0.18}}, "without_it_on_the_same_k_points": {"sizes_of_spin_moments_μB": {"Ni": 0.15}}, "list_of_orders": [{"order": "the ground state's order (spins opposed in none of the Ni–Ni pairs at 3.89 Å and all at 6.96 Å)", "energy_meV_per_magnetic_atom": -1.8}, {"order": "no moments", "energy_meV_per_magnetic_atom": 0}]}, "ground_state": {"method": "r²SCAN+rVV10", "program": "dft", "energy_above_hull_meV_per_atom": 75}, "notes_on_the_results": {"notes": ["By their coarse meshes of k-points, the list's energies can be several meV off.", "The magnetic order is undecided, since the lowest states are too close to rank with confidence. The values are for one of them. Spins are parallel out to 6.72 Å, and opposed in all of the Ni–Ni pairs at 6.99 Å and in none at 7.76 Å. The spins form alternating (001) layers, 6.6 Å apart. Only some starts reach its moments, and DFT often gives such a metal moments that the real one lacks, so this one's may not be real.", "This is the lowest state found from eight collinear starts. The list's distances and energies, per Ni, are from rougher runs with fewer k-points, on the structure relaxed from parallel spins. With the two compared states relaxed and with the full k-points, this state lies 1.1 meV per Ni below the state whose large Ni spins are parallel."]}}